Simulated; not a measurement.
{"formula": "La3AuAl3", "space_group": "C2/m", "property": "relaxed structure and formation energy", "method": {"name": "r²SCAN", "program": "our DFT code", "known_error": "On alloys and other crystals with few anions or none in our tests, it missed measured formation enthalpies by 0.05 eV per atom and volumes by 1.5% on average. Its competing phases and elements may have used any of our builds. Put on one zero, their energies agreed within 0.13 meV per atom in nine of ten, but about one magnetic run in fifty ended in another state."}, "notes": ["A learned potential took the relaxation's first steps, and DFT finished it. No distortion of lower symmetry was looked for, except any that an order of spins or orbitals brings, so the crystal may be unstable against one.", "The values with spin–orbit coupling rest on a further run, with no atom moved. All the others leave it out. In our tests on six compounds, our DFT code and VASP differed by 0.01 eV per atom on average in the coupling's effect on the formation energy.", "The hull is built from a list of measured and predicted phases of these elements, in the same method. Most of those were relaxed by a learned potential and then loosely by DFT, which in a few left the potential's cell as it was.", "In our tests the cohesive energies of 22 transition metals missed by 0.4 eV per atom on average, and a compound carries its elements' errors in proportion.", "The states at the Fermi level are averaged over about 0.1 eV.", "A label such as La1 counts that element's sites, in the structure's order.", "The formation energy is relative to double hcp La, fcc Au and fcc Al.", "Our list of phases has no other structure of this formula, so none was compared."], "values": {"formation_energy_eV_per_atom": -0.562, "energy_above_hull_meV_per_atom": 60, "cohesive_energy_eV_per_atom": 4.28, "band_gap_eV": 0.0, "states_at_fermi_level_per_eV_per_atom": 0.69, "unenhanced_sommerfeld_coefficient_mJ_per_K2_per_mol_of_atoms": 1.64, "density_g_per_cm3": 6.12, "volume_Å3_per_atom": 26.92, "magnetic_order": "none", "formation_energy_with_spin_orbit_eV_per_atom": -0.576, "band_gap_with_spin_orbit_eV": 0.0, "states_at_fermi_level_with_spin_orbit_per_eV_per_atom": 0.69, "dimensions_of_bonding": 3, "is_polar": false, "nearest_neighbours_Å": {"Al–Al": 2.64, "Au–Al": 2.69, "La–Al": 3.24}, "neighbours": {"La1": "7 Al at 3.24 to 3.59 Å, 4 Au (1 at 3.28, 2 at 3.32 and 1 at 3.35 Å) and 3 La (1 at 3.83 and 2 at 3.95 Å)", "La2": "7 Al (3 at 3.30, 2 at 3.33 and 2 at 3.36 Å) and 6 La at 3.79 to 4.14 Å", "La3": "6 Al at 3.27 to 3.34 Å, 2 Au at 3.41 Å and 6 La at 3.79 to 4.14 Å", "Au": "4 Al (2 at 2.69, 1 at 2.71 and 1 at 2.96 Å) and 6 La at 3.28 to 3.41 Å", "Al1": "3 Au (2 at 2.69 and 1 at 2.96 Å), 1 Al at 2.79 Å and 6 La at 3.24 to 3.59 Å", "Al2": "2 Al at 2.64 and 2.67 Å (114° apart) and 7 La (3 at 3.30, 2 at 3.32 and 2 at 3.36 Å)", "Al3": "1 Al at 2.67 Å, 1 Au at 2.71 Å (Al–Al–Au 114°) and 7 La at 3.27 to 3.34 Å"}, "lowest_mixture_of_other_formulas": [{"formula": "LaAl2", "space_group": "Fd-3m", "share_of_atoms": 0.429, "formation_energy_eV_per_atom": -0.541, "structure_is_from": "the Materials Project"}, {"formula": "LaAl", "space_group": "Cmcm", "share_of_atoms": 0.286, "formation_energy_eV_per_atom": -0.466, "structure_is_from": "the Materials Project"}, {"formula": "LaAu", "space_group": "Cmcm", "share_of_atoms": 0.286, "formation_energy_eV_per_atom": -0.9, "structure_is_from": "the Materials Project"}], "energy_above_that_mixture_meV_per_atom": 60}, "structure": {"cell": {"a": 11.209, "b": 4.71, "c": 15.424, "beta": 112.26}, "sites": [["La", "4i", 0.039, 0, 0.3805], ["La", "4i", 0.1043, 0, 0.9237], ["La", "4i", 0.2494, 0, 0.2341], ["Au", "4i", 0.2453, 0, 0.6047], ["Al", "4i", 0.3656, 0, 0.4642], ["Al", "4i", 0.3975, 0, 0.9213], ["Al", "4i", 0.4536, 0, 0.7678]], "relaxed_in": "r²SCAN", "before_relaxation": {"source": "a guess, made by putting other elements into a known structure and scaling its cell", "space_group": "C2/m", "cell": {"a": 11.296, "b": 4.631, "c": 15.024, "beta": 109.97}, "sites": [["La", "4i", 0.0297, 0, 0.3795], ["La", "4i", 0.1038, 0, 0.9232], ["La", "4i", 0.2403, 0, 0.227], ["Au", "4i", 0.2526, 0, 0.6094], ["Al", "4i", 0.3648, 0, 0.4609], ["Al", "4i", 0.3917, 0, 0.9243], ["Al", "4i", 0.4675, 0, 0.7684]]}}, "notes_on_the_results": {"notes": ["No lower state came from starting with parallel or opposed spins. The first, coarse run had moments, which died in the relaxation."]}, "run_times": {"relaxation_and_ground_state": ["The learned potential PET-MAD, first guess at the structure, which DFT may not use (14 atoms): 16 s on 4 vCPUs (AMD EPYC).", "Our DFT code, r²SCAN single point (14 atoms, 36 k-points, spin-polarised): 59 s on 4 vCPUs (AMD EPYC).", "Our DFT code, r²SCAN single point, 11 runs: from 8 s (14 atoms, 120 k-points, light settings) to 66 s (28 atoms, 60 k-points, spin-polarised, light settings) on 16 vCPUs, summing to 5.7 min.", "Our DFT code, r²SCAN relaxation, 2 runs (14 atoms, 120 k-points, spin-polarised): 2.0 min (10 steps) and 2.3 min (11 steps) on 16 vCPUs (AMD EPYC).", "Our DFT code, r²SCAN single point with band energies (14 atoms, 144 k-points, bands at 215 k-points): 36 s on 16 vCPUs (AMD EPYC).", "Our DFT code, r²SCAN single point with density of states (14 atoms, 54 k-points, 432-point k-mesh for the density of states): 18 s on 16 vCPUs (AMD EPYC).", "Our DFT code, r²SCAN+SOC single point with density of states (14 atoms, 54 k-points, 432-point k-mesh for the density of states): 79 s on 16 vCPUs (AMD EPYC).", "Together these used 3.4 vCPU-hours."]}}